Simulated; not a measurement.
{"formula": "BiNiSbO6", "space_group": "P4_2nm", "property": "Mössbauer parameters", "of": {"nucleus": "121Sb"}, "method": {"name": "r²SCAN", "program": "dft", "known_error": "In our tests its isomer shifts missed 16 measured ones by 0.5 mm/s on average, and its quadrupole couplings missed 83 measured ones of various elements, three of them Sb's, by 10% in the median."}, "notes": ["Those differ slightly, which adds to the error of any difference between the runs, and can by itself fail a check.", "The parameters are for atoms at rest. Velocities are for the γ ray of 37.13 keV. They are calculated without the U, on the structure and in the magnetic order that r²SCAN+U gave. The coupling is eQVzz, for the ground level's tabulated quadrupole moment Q of −543 mb (Stone, IAEA, INDC(NDS)-0833, 2021).", "The hyperfine field rests on the calculated magnetic order, leaves out its orbital and dipolar parts, and isn't given as a value. At Sb in Pd₂MnSb it was 15% too large (Phys. Rev. C 13, OSTI 7362589).", "The isomer shift is against InSb, from the density at the nucleus by a straight line that is fitted to the measured shifts of 16 sites. In our tests that line put InSb itself at +0.47 mm/s, and not at zero. How well it ranks similar crystals hasn't been tested.", "Spin–orbit coupling is left out, which can move the gradients at and beside Bi and Sb. In our tests it moved some heavy elements' by next to nothing, and Bi's in Bi₂Se₃ by over half.", "The gradients are those of the magnetic state, whose order, uneven filling of the orbitals or slight distortion can give a site a gradient or an asymmetry that the structure's symmetry forbids.", "The remaining notes are on the crystal's structure and ground state.", "In our tests on oxides of divalent Mn or Ni, the gap in r²SCAN with a U was mostly too narrow, by up to 1.8 eV.", "r²SCAN+U can choose the wrong magnetic order, or give one to a crystal that really has none."], "caution": "Some of these results are doubtful; see the notes after them.", "structure": {"cell": {"a": 4.747, "c": 9.491}, "sites": [["Bi", "2a", 0, 0, 0], ["Ni", "2a", 0, 0, 0.3317], ["Sb", "2a", 0, 0, 0.6653], ["O", "4c", 0.1871, 0.1871, 0.5035], ["O", "4c", 0.1943, 0.1943, 0.8246], ["O", "4c", 0.2021, 0.2021, 0.1684]], "relaxed_in": "r²SCAN+U (U = 2.4 eV on Ni)", "starting_structure": "a calculated one from the Alexandria database"}, "values": {"sites": {"Sb": {"isomer_shift_mm_per_s": 7.87, "quadrupole_coupling_mm_per_s": 2.31, "Vzz_1e21_V_per_m2": -5.26, "asymmetry": 0.23, "Vzz_axis": "along c", "contact_hyperfine_field_T": null}}}, "ground_state": {"method": "r²SCAN+U", "program": "dft", "energy_above_hull_meV_per_atom": 17, "magnetic_order": "antiferromagnetic"}, "notes_on_the_results": {"notes": ["At Sb the calculation gives a contact hyperfine field of size 2.1 T.", "By Löwdin's projections, Sb's valence shell holds 1.00 s and 1.75 p electrons, of which the p orbital along the axis of Vzz holds 0.58 electrons, and the two across it 0.58 each on average. These counts move charge from anions to cations, so they compare only between sites with like neighbours, and to about 0.03 electron. In our tests an imbalance of under 0.2 electron followed the gradient poorly. In a few test crystals an s electron was worth about −19 mm/s of shift, and a p electron +1.", "By the DFT code in r²SCAN the crystal is a metal, with moments of up to 1.65 μB, so these values are of another state than the DFT code's in r²SCAN+U.", "The remaining notes are on the crystal's structure and ground state.", "The ground state's band edges weren't searched for again with spin–orbit coupling, so its gap with that may be too wide."]}, "run_times": {"this_property": ["r²SCAN single point, 2 runs (36 atoms, spin-polarised): 26 s (24 k-points) and 1.9 min (224 k-points) on 16 vCPUs (AMD EPYC).", "r²SCAN single point with electric field gradients, 2 runs (36 atoms, spin-polarised): 59 s (108 k-points) and 1.7 min (224 k-points) on 16 vCPUs (AMD EPYC).", "r²SCAN single point (36 atoms, 224 k-points, spin-polarised): 2.4 min on 16 vCPUs (AMD EPYC).", "Together these used 2.0 vCPU-hours."]}}